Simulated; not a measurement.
{"formula": "SrPd2Sn", "space_group": "R-3m", "property": "electric field gradients and quadrupole couplings", "method": {"name": "r²SCAN", "program": "our DFT code", "known_error": "In our tests on 74 crystals, 83 quadrupole couplings of various elements lay typically 10% from the measured ones, and within 25% four times in five, though small ones can be far off."}, "notes": ["The gradients are for atoms at rest. Vzz is the tensor's principal value of largest size. A coupling is the size of eQVzz/h, for the isotope's tabulated quadrupole moment Q (Stone, IAEA, INDC(NDS)-0833, 2021).", "Spin–orbit coupling is left out, which can move the gradients at and beside Sn. In our tests it moved some heavy elements' by next to nothing, and Bi's in Bi₂Se₃ by over half.", "The gradient at Pd is what is left of large parts that cancel. In our repeats of gradients over 0.3 × 10²¹ V/m² that passed our other checks, our DFT code's and VASP's sizes differed by over a quarter at 3 of 36 sites of Pd and 12 of 55 of Pt."], "caution": "Some of these results are doubtful; see the notes after them.", "structure": {"cell": {"a": 4.605, "c": 15.717}, "sites": [["Sr", "3a", 0, 0, 0], ["Pd", "6c", 0, 0, 0.1972], ["Sn", "3b", 0, 0, 0.5]], "relaxed_in": "r²SCAN", "starting_structure": "a calculated one from the Alexandria database"}, "values": {"sites": {"Sr": {"Vzz_1e21_V_per_m2": -7.41, "asymmetry": 0.0, "isotope": "87Sr", "quadrupole_coupling_size_MHz": 54.6, "highest_NQR_line_MHz": 9.1}, "Pd": {"Vzz_1e21_V_per_m2": 9.34, "asymmetry": 0.0, "Vzz_axis": "along c", "isotope": "105Pd", "quadrupole_coupling_size_MHz": 149, "highest_NQR_line_MHz": 44.7}, "Sn": {"Vzz_1e21_V_per_m2": 18.2, "asymmetry": 0.0}}}, "ground_state": {"method": "r²SCAN", "program": "our DFT code", "energy_above_hull_meV_per_atom": 11, "magnetic_order": "none"}, "notes_on_the_results": {"notes": ["By Löwdin's projections, Pd's d orbitals hold 9.41 electrons, and dxy + dx²−y² − (dxz + dyz)/2 − dz² is −0.12, with z along the axis of Vzz. These counts move charge from anions to cations, so they compare only between sites with like neighbours, and to about 0.03 electron. A positive imbalance makes Vzz more positive, but uneven p orbitals, which aren't counted, often outweigh it.", "At Sr and Sn, a coarser mesh of k-points may change the gradient by up to a quarter, or by 0.04 × 10²¹ V/m² where it is small.", "The remaining notes are on the crystal's structure and ground state.", "The crystal lies 11 meV per atom above another structure of this formula, one from Alexandria in space group Pnma."]}, "run_times": {"this_property": ["Our DFT code, r²SCAN single point with electric field gradients, 2 runs (4 atoms): 12 s (5,324 k-points) and 20 s (12,348 k-points) on 16 vCPUs (AMD EPYC).", "Our DFT code, r²SCAN single point (4 atoms, 2,560 k-points): 28 s on 4 vCPUs (AMD EPYC).", "Together these used 10 vCPU-minutes."]}}